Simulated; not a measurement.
{"formula": "Sc3PdAl3Si2", "space_group": "P-62m", "property": "orbital make-up of the electronic states", "method": {"name": "r²SCAN, with Löwdin's projections of the states", "program": "our DFT code", "known_error": "In our tests on 61 crystals, our DFT code and VASP agreed within 0.05 eV on a centre and 1 point on a share nine times in ten, but another choice of orbitals often changes a share by 10 to 60% of itself, and typically moves a centre by 0.1 eV, or by 0.3 for an early metal's d and 0.7 for a metal's p."}, "notes": ["Our DFT code projects the states on free atoms' orbitals, made orthogonal by Löwdin's method, and our own script averages over energy, so counts and shares are approximate.", "A shell's centre is the mean energy of the middle 80% of its filled states, over all its element's atoms, and its marks are the means around their 10% and 90% points. Its count includes its share of the bonds, so a formally empty shell has one too.", "Energies are from the Fermi level, and states are counted down to −12 eV, or −17 for Sc 3d, Al 3p and Si 3p. A shell may have gaps between its marks, so its centre is a mean and needn't be a level. Weight in a distant band can pull a mark far out, and the centre too.", "Densities of states are of both spins, and are converged to about 5%, except beside narrow peaks and in dips. Those at the Fermi level are averaged over about 0.1 eV, so beside a steep edge they take in its tail.", "The rest of the states lies in shells that aren't named, such as most elements' outer s, or in no orbital, as between the atoms. Most metals' empty p shells aren't projected on, so their neighbours' counts and shares take in part of that weight.", "The d shell of Sc is wide enough to take in part of the neighbours' states, so its weight in the filled states and at the Fermi level can be too high."], "values": {"filled_shells": {"Sc 3d": {"electrons_per_atom": 1.9, "centre_eV": -2.31, "lower_mark_eV": -6.2, "upper_mark_eV": -0.3}, "Pd 4d": {"electrons_per_atom": 9.3, "centre_eV": -4.54, "lower_mark_eV": -5.7, "upper_mark_eV": -3.2}, "Al 3p": {"electrons_per_atom": 2.4, "centre_eV": -3.94, "lower_mark_eV": -8.6, "upper_mark_eV": -1.1}, "Si 3p": {"electrons_per_atom": 3.2, "centre_eV": -3.48, "lower_mark_eV": -6.4, "upper_mark_eV": -1.7}}, "states_at_the_fermi_level_per_eV_per_atom": 0.4, "mean_states_per_eV_per_atom_in_ranges_from_the_fermi_level": {"−1.5 to 0 eV": 0.3, "−0.3 to 0 eV": 0.39, "0 to 0.3 eV": 0.4, "0 to 1.5 eV": 0.59}, "shares_at_the_fermi_level_percent": {"Sc 3d": 56, "Al 3p": 19, "Si 3p": 8, "Pd 4d": 6, "the rest": 11}, "states_at_the_fermi_level_per_eV_per_atom_of_its_element": {"Sc 3d": 0.66, "Pd 4d": 0.22, "Al 3p": 0.23, "Si 3p": 0.14}}, "structure": {"cell": {"a": 6.61, "c": 4.059}, "sites": [["Sc", "3f", 0.4208, 0, 0], ["Pd", "1a", 0, 0, 0], ["Al", "3g", 0.7569, 0, 0.5], ["Si", "2d", "1/3", "2/3", 0.5]], "relaxed_in": "r²SCAN", "starting_structure": "a calculated one from the Open Quantum Materials Database"}, "ground_state": {"method": "r²SCAN", "program": "our DFT code", "energy_above_hull_meV_per_atom": 0, "magnetic_order": "none"}, "notes_on_the_results": {"notes": ["Within 1.5 eV of the Fermi level the density of states, per eV and atom and averaged over about 0.1 eV, is highest (0.86) at +0.70 eV. Within 1.5 eV of the Fermi level it is lowest (0.15) at −0.85 eV."]}, "run_times": {"this_property": ["Our DFT code, r²SCAN single point with density of states (9 atoms, 324 k-points, 2,304-point k-mesh for the density of states): 16 s on 16 vCPUs (AMD EPYC)."]}}